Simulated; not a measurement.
{"formula": "SnP2", "space_group": "Pa-3", "property": "optical response and colour of a metal", "method": {"name": "r²SCAN", "program": "dft", "known_error": "In our tests on 21 metals, its reflectance near 633 nm missed the measured one by 4 percentage points in the median, but by 19 to 28 in copper, TiN and AuAl₂, and in an earlier test by 38 in VN."}, "notes": ["The spectrum is that of independent particles, without local fields or spin–orbit coupling. The free electrons' damping isn't calculated, but taken as 0.1 eV. The transitions between bands are smeared by 0.1 eV, and their lifetimes, which would smooth peaks and dips, are left out.", "A reflectance is a flat surface's at normal incidence, and the colour is that of its mirror reflection in daylight. They and ε are means over polarisations. The film is free-standing and has that mean ε, and the sunlight is AM1.5G. The sphere is far smaller than the wavelength, and a value for a range is a mean over photon energy.", "The lowest plasmon is taken as the first energy at which ε₁ rises through zero with an ε₂ under 2, or under 5 if that zero is sharp. The strongest peak of energy loss can lie far higher. Over 8 eV ε₁ often grazes zero, so the plasmon can be many eV wide, and another zero could have counted. Its energy hasn't been tested against measurement."], "values": {"unscreened_plasma_energy_of_free_electrons_eV": 3.05, "lowest_plasmon_eV": 17.08, "interband_onset_eV": null, "reflectance_percent": {"450 nm": 48, "550 nm": 47, "633 nm": 48, "650 nm": 46}, "permittivity_at_633_nm": {"ε1": 20, "ε2": 17}, "interband_ε2": {"0.5 eV": 13, "0.75 eV": 15, "1 eV": 15, "1.25 eV": 12, "1.5 eV": 10, "2 eV": 19, "3 eV": 21, "5 eV": 14}, "colour_CIELAB": {"L*": 75, "a*": 1, "b*": -1, "C*": 1}, "sunlight_absorbed_by_an_opaque_piece_percent": 55, "daylight_through_a_10_nm_film_percent": 22, "absorption_of_a_small_sphere_in_water_um2_per_um3": {"400 to 700 nm": 8.5, "700 to 1350 nm": 4.5}, "mean_interband_ε2_from_800_to_2500_nm": 13}, "structure": {"cell": {"a": 6.322}, "sites": [["Sn", "4a", 0, 0, 0], ["P", "8c", 0.4023, 0.4023, 0.4023]], "relaxed_in": "r²SCAN", "starting_structure": "a guess, made by putting other elements into another crystal's structure, and relaxing or resizing it with learned potentials"}, "ground_state": {"method": "r²SCAN", "program": "dft", "energy_above_hull_meV_per_atom": 4, "magnetic_order": "none"}, "notes_on_the_results": {"notes": ["The mean ε₁ first rises through zero at 0.58 eV, but with an ε₂ of 18 that is too damped to count as a plasmon. The lowest zero that is sharp, or has little loss, is the plasmon at 17.08 eV.", "Up to 8 eV, the mean ε₂ of the transitions between bands has local peaks of 17 at 0.8 eV, 21 at 3.0 eV and 18 at 4.6 eV. It is already over 1 at 0.3 eV, the lowest energy that is looked at, so no onset is given. A clear window, in which it stays under 1 just above the plasmon, is looked for only where the plasmon lies under 5 eV.", "Between 0.5 and 5 eV, a small sphere of it in water absorbs with its most prominent peak at 3.80 eV, where its cross-section for each volume is 29 μm² per μm³ and ε is 1.5 + 12i. By 5 eV that cross-section has risen further, to 37. The sphere's plasmon needs ε₁ near −3.5 and a small ε₂."]}, "run_times": {"this_property": ["r²SCAN single point with independent-particle optics (12 atoms, 250 k-points, 124 bands, k·p interpolation between the k-points): 61 s on 4 vCPUs (AMD EPYC)."]}}